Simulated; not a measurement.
{"formula": "PbCu(HF2)F4", "space_group": "P-1", "property": "spin–orbit splittings at the band edges", "method": {"name": "r²SCAN with spin–orbit coupling", "program": "dft", "known_error": "In our tests on 11 semiconductors with no atom heavier than tellurium, r²SCAN's split-off energies were typically 5% under the measured ones (in Carrier and Wei, arXiv:cond-mat/0403409), while its gaps are usually too narrow, and its spin splittings have had only one test against measurement (Sakano et al., arXiv:1205.3005)."}, "notes": ["The bands, and so the gap, were made self-consistent with spin–orbit coupling, with no atom moved.", "The crystal has an inversion, which with time reversal keeps every level twofold, so no band's spins are split.", "Coordinates of k are in the reciprocal axes of the conventional cell.", "The remaining notes are on the crystal's structure and ground state.", "r²SCAN puts Cu's and Ag's filled d levels too high, so such a compound's gap is typically 1 to 2 eV too narrow, and can close."], "structure": {"cell": {"a": 4.403, "b": 4.941, "c": 5.714, "alpha": 96.33, "beta": 112.88, "gamma": 89.82}, "sites": [["Pb", "1a", 0, 0, 0], ["Cu", "1g", 0, 0.5, 0.5], ["H", "1e", 0.5, 0.5, 0], ["F", "2i", 0.1184, 0.619, 0.2674], ["F", "2i", 0.195, 0.1959, 0.4675], ["F", "2i", 0.4563, 0.7089, 0.9259]], "relaxed_in": "r²SCAN", "starting_structure": "a calculated one from the Alexandria database"}, "values": {"r²SCAN_gap_without_the_coupling_eV": 1.14, "r²SCAN_gap_with_the_coupling_eV": 1.11, "valence_top_at": "near k = (0.51, 0.17, −0.11)", "conduction_bottom_at": "zone-boundary point k = (0.5, −0.5, 0)", "valence_spin_splitting_meV": 0, "valence_spin_splitting_coefficient_α_eV_Å": 0, "conduction_spin_splitting_meV": 0, "conduction_spin_splitting_coefficient_α_eV_Å": 0}, "ground_state": {"method": "r²SCAN", "program": "dft", "energy_above_hull_meV_per_atom": 71, "magnetic_order": "none"}, "notes_on_the_results": {"notes": ["Without the coupling, neither edge is a threefold level that lies clear of the other bands, so no split-off energy is given."]}, "run_times": {"this_property": ["r²SCAN+SOC single point with band energies (9 atoms, 80 k-points, with a search for the band edges over many further k-points): 13 s on 16 vCPUs (Intel Xeon)."]}}